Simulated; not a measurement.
{"formula": "K3RuO3", "space_group": "Cmcm", "property": "band gap", "method": {"name": "HSE06, without phonons or spin–orbit coupling", "program": "dft", "known_error": "In our one test on a magnet of a 4d or 5d metal HSE06's gap was about 2 eV wider than the measured one, and in 44 magnetic insulators of 3d metals it missed by 0.7 eV on average."}, "notes": ["An atomic sphere holds only a third to three quarters of a 4d or 5d ion's spin.", "Coordinates of k are in the reciprocal axes of the conventional cell.", "The remaining notes are on the crystal's structure and ground state.", "r²SCAN can choose the wrong magnetic order, or give one to a crystal that really has none."], "caution": "The crystal's structure or ground state is in some doubt; see the notes after the results.", "structure": {"cell": {"a": 9.104, "b": 11.011, "c": 5.514}, "sites": [["K", "4c", 0, 0.1076, 0.25], ["K", "8g", 0.2064, 0.385, 0.25], ["Ru", "4c", 0, 0.6975, 0.25], ["O", "4c", 0, 0.8675, 0.25], ["O", "8g", 0.1827, 0.6329, 0.25]], "relaxed_in": "r²SCAN", "starting_structure": "a calculated one from the Alexandria database"}, "values": {"band_gap_eV": 2.48, "gap_type": "indirect", "valence_top_at": "Γ", "conduction_bottom_at": "zone-boundary point k = (0, 0, 0.5)", "least_direct_gap_eV": 2.54, "least_direct_gap_at": "Γ", "sizes_of_the_largest_moments_within_atomic_spheres_μB": {"Ru": 0.51, "O": 0.12}}, "ground_state": {"method": "r²SCAN", "program": "dft", "energy_above_hull_meV_per_atom": 6, "band_gap_eV": 1.01, "magnetic_order": "antiferromagnetic"}, "notes_on_the_results": {"notes": ["The remaining notes are on the crystal's structure and ground state.", "The ground state leaves out spin–orbit coupling, which is strong on Ru, and can change or remove the moments, and with them the order and any gap."]}, "run_times": {"this_property": ["HSE06 single point with band energies (14 atoms, 36 k-points, bands at 7 k-points, spin-polarised): 52 s on 16 vCPUs (AMD EPYC)."]}}